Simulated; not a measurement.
{"formula": "La2Co2In", "space_group": "Cmmm", "property": "altermagnetism and spin splitting", "method": {"name": "r²SCAN", "program": "dft", "known_error": "Its classing of a given order agreed with a second analysis for all 137 antiferromagnets in our tests, so it is as sure as the calculated order and structure."}, "notes": ["The remaining notes are on the crystal's structure and ground state.", "r²SCAN puts the magnetic metals Cr, Fe and Co too low in energy beside many of their compounds, so one that has been made can seem unstable, most of all where that element is among its competing phases.", "r²SCAN can give a metal moments that are too large, or that the real one lacks, and can choose the wrong order."], "caution": "The crystal's structure or ground state is in some doubt; see the notes after the results.", "structure": {"cell": {"a": 3.961, "b": 14.374, "c": 4.223}, "sites": [["La", "4i", 0, 0.1338, 0], ["Co", "4j", 0, 0.2878, 0.5], ["In", "2c", 0.5, 0, 0.5]], "relaxed_in": "r²SCAN", "starting_structure": "a calculated one from the Alexandria database"}, "values": {"is_altermagnet": false, "largest_spin_moment_within_a_sphere_μB": 1.61}, "ground_state": {"method": "r²SCAN", "program": "dft", "energy_above_hull_meV_per_atom": 61, "magnetic_order": "antiferromagnetic"}, "notes_on_the_results": {"notes": ["In the calculated order, spins are parallel out to 3.96 Å, and opposed in all of the Co–Co pairs at 4.22 Å and in all at 4.79 Å. The real crystal's pattern can be another.", "It isn't an altermagnet, since a translation takes one spin's atoms to the other's, which makes the two spins' bands the same at every k-point. None of the orders that were searched is one.", "The remaining notes are on the crystal's structure and ground state.", "Learned potentials relaxed some other structures of this formula and put them higher, and DFT didn't calculate them, so one may still be lower."]}}